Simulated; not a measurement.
{"formula": "NbRh6In5", "space_group": "Cmmm", "property": "orbital make-up of the electronic states", "method": {"name": "r²SCAN, with Löwdin's projections of the states", "program": "our DFT code", "known_error": "In our tests on 61 crystals, our DFT code and VASP agreed within 0.05 eV on a centre and 1 point on a share nine times in ten, but another choice of orbitals often changes a share by 10 to 60% of itself, and typically moves a centre by 0.1 eV, or by 0.3 for an early metal's d and 0.7 for a metal's p."}, "notes": ["Our DFT code projects the states on free atoms' orbitals, made orthogonal by Löwdin's method, and our own script averages over energy, so counts and shares are approximate.", "A shell's centre is the mean energy of the middle 80% of its filled states, over all its element's atoms, and its marks are the means around their 10% and 90% points. Its count includes its share of the bonds, so a formally empty shell has one too.", "Energies are from the Fermi level, and states are counted down to −12 eV, or −17 for Nb 4d, In 5s and In 5p. A shell may have gaps between its marks, so its centre is a mean and needn't be a level. Weight in a distant band can pull a mark far out, and the centre too.", "Densities of states are of both spins, and are converged to about 5%, except beside narrow peaks and in dips. Those at the Fermi level are averaged over about 0.1 eV, so beside a steep edge they take in its tail.", "The rest of the states lies in shells that aren't named, such as most elements' outer s, or in no orbital, as between the atoms. Most metals' empty p shells aren't projected on, so their neighbours' counts and shares take in part of that weight.", "These states are calculated without spin–orbit coupling, which would split In 5p."], "values": {"filled_shells": {"Nb 4d": {"electrons_per_atom": 3.9, "centre_eV": -3.54, "lower_mark_eV": -5.6, "upper_mark_eV": -1.1}, "Rh 4d": {"electrons_per_atom": 8.4, "centre_eV": -2.74, "lower_mark_eV": -4.6, "upper_mark_eV": -1.3}, "In 5s": {"electrons_per_atom": 1.0, "centre_eV": -7.05, "lower_mark_eV": -9.2, "upper_mark_eV": -3.7}, "In 5p": {"electrons_per_atom": 2.1, "centre_eV": -4.13, "lower_mark_eV": -7.7, "upper_mark_eV": -1.3}}, "states_at_the_fermi_level_per_eV_per_atom": 0.38, "mean_states_per_eV_per_atom_in_ranges_from_the_fermi_level": {"−1.5 to 0 eV": 0.47, "−0.3 to 0 eV": 0.35, "0 to 0.3 eV": 0.43, "0 to 1.5 eV": 0.61}, "shares_at_the_fermi_level_percent": {"Rh 4d": 56, "In 5p": 20, "Nb 4d": 14, "In 5s": 3, "the rest": 7}, "states_at_the_fermi_level_per_eV_per_atom_of_its_element": {"Nb 4d": 0.66, "Rh 4d": 0.43, "In 5s": 0.024, "In 5p": 0.19}}, "structure": {"cell": {"a": 4.363, "b": 13.035, "c": 6.924}, "sites": [["Nb", "2a", 0, 0, 0], ["Rh", "4l", 0, 0.5, 0.2366], ["Rh", "8n", 0, 0.1632, 0.245], ["In", "2d", 0, 0, 0.5], ["In", "4i", 0, 0.3327, 0], ["In", "4j", 0, 0.335, 0.5]], "relaxed_in": "r²SCAN", "starting_structure": "a calculated one from the Alexandria database"}, "ground_state": {"method": "r²SCAN", "program": "our DFT code", "energy_above_hull_meV_per_atom": 12, "magnetic_order": "none"}, "notes_on_the_results": {"notes": ["Within 1.5 eV of the Fermi level the density of states, per eV and atom and averaged over about 0.1 eV, is highest (1.20) at the lower end of that range. Within 1.5 eV of the Fermi level it is lowest (0.29) at −0.40 eV."]}, "run_times": {"this_property": ["Our DFT code, r²SCAN single point with density of states (12 atoms, 405 k-points, 2,560-point k-mesh for the density of states): 47 s on 16 vCPUs (AMD EPYC)."]}}